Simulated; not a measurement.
{"formula": "Sr3Mg3Zn8", "space_group": "Immm", "property": "relaxed structure and formation energy", "method": {"name": "r²SCAN", "program": "dft", "known_error": "On alloys and other crystals with few anions or none in our tests, it missed measured formation enthalpies by 0.05 eV per atom and volumes by 1.5% on average. Its competing phases and elements may have used any of our builds. Put on one zero, their energies agreed within 0.13 meV per atom in nine of ten, but about one magnetic run in fifty ended in another state."}, "notes": ["A learned potential took the relaxation's first steps, and DFT finished it. No distortion of lower symmetry was looked for, except any that an order of spins or orbitals brings, so the crystal may be unstable against one.", "The hull is built from a list of measured and predicted phases of these elements, in the same method. Most of those were relaxed by a learned potential and then loosely by DFT, which in a few left the potential's cell as it was.", "The states at the Fermi level are averaged over about 0.1 eV.", "A label such as Sr1 counts that element's sites, in the structure's order.", "The formation energy is relative to fcc Sr (ferromagnetic in r²SCAN, unlike the real metal; the moments lower that metal by about 8 meV per Sr atom), hcp Mg and hcp Zn.", "Our list of phases has no other structure of this formula, so none was compared."], "values": {"formation_energy_eV_per_atom": -0.203, "energy_above_hull_meV_per_atom": 11, "cohesive_energy_eV_per_atom": 1.79, "band_gap_eV": 0.0, "states_at_fermi_level_per_eV_per_atom": 0.43, "unenhanced_sommerfeld_coefficient_mJ_per_K2_per_mol_of_atoms": 1.02, "density_g_per_cm3": 4.66, "volume_Å3_per_atom": 21.85, "magnetic_order": "none", "dimensions_of_bonding": 3, "is_polar": false, "nearest_neighbours_Å": {"Zn–Zn": 2.64, "Mg–Zn": 2.78, "Sr–Zn": 3.22}, "neighbours": {"Sr1": "12 Zn (4 at 3.27 and 8 at 3.58 Å) and 4 Mg at 3.61 Å", "Sr2": "12 Zn at 3.22 to 3.38 Å and 4 Mg (2 at 3.45 and 2 at 3.69 Å)", "Mg1": "4 Zn at 2.93 Å, 4 Mg at 3.00 Å and 4 Sr at 3.69 Å [cuboctahedron]", "Mg2": "6 Zn (2 at 2.78 and 4 at 3.09 Å), 2 Mg at 3.00 Å and 4 Sr (2 at 3.45 and 2 at 3.61 Å)", "Zn1": "3 Zn (2 at 2.64 and 1 at 2.76 Å), 3 Mg (1 at 2.93 and 2 at 3.09 Å) and 4 Sr (2 at 3.25, 1 at 3.27 and 1 at 3.35 Å)", "Zn2": "4 Zn (2 at 2.64, 1 at 2.67 and 1 at 2.76 Å), 1 Mg at 2.78 Å and 5 Sr (2 at 3.22, 1 at 3.38 and 2 at 3.58 Å)"}, "lowest_mixture_of_other_formulas": [{"formula": "SrZn5", "space_group": "Pnma", "share_of_atoms": 0.5, "formation_energy_eV_per_atom": -0.26, "structure_is_from": "the Materials Project"}, {"formula": "SrMg2Zn", "space_group": "Cmcm", "share_of_atoms": 0.429, "formation_energy_eV_per_atom": -0.156, "structure_is_from": "Alexandria"}, {"formula": "SrZn2", "space_group": "Imma", "share_of_atoms": 0.071, "formation_energy_eV_per_atom": -0.246, "structure_is_from": "the Materials Project"}], "energy_above_that_mixture_meV_per_atom": 11}, "structure": {"cell": {"a": 4.632, "b": 9.346, "c": 14.131}, "sites": [["Sr", "2a", 0, 0, 0], ["Sr", "4i", 0, 0, 0.2964], ["Mg", "2d", 0.5, 0, 0.5], ["Mg", "4h", 0, 0.2042, 0.5], ["Zn", "8l", 0, 0.2739, 0.1439], ["Zn", "8l", 0, 0.3574, 0.3314]], "relaxed_in": "r²SCAN", "before_relaxation": {"source": "a calculated one from the Alexandria database", "space_group": "Immm", "cell": {"a": 4.656, "b": 9.51, "c": 14.215}, "sites": [["Sr", "2a", 0, 0, 0], ["Sr", "4i", 0, 0, 0.2954], ["Mg", "2d", 0.5, 0, 0.5], ["Mg", "4h", 0, 0.206, 0.5], ["Zn", "8l", 0, 0.2755, 0.1428], ["Zn", "8l", 0, 0.358, 0.332]]}}, "notes_on_the_results": {"notes": ["The relaxed crystal is itself among the listed phases, one from Alexandria.", "No lower state came from starting with parallel spins."]}, "run_times": {"relaxation_and_ground_state": ["The learned potential PET-MAD, first guess at the structure, which DFT may not use (14 atoms): 10 s on 4 vCPUs (Intel Xeon).", "r²SCAN single point, 2 runs (14 atoms): 18 s (135 k-points, light settings) and 26 s (45 k-points, spin-polarised) on 4 vCPUs (AMD EPYC).", "r²SCAN single point, 3 runs (14 atoms): from 9 s (135 k-points, spin-polarised, light settings) to 13 s (288 k-points) on 16 vCPUs (AMD EPYC), summing to 32 s.", "r²SCAN relaxation (14 atoms, 135 k-points, 6 steps): 12 s on 16 vCPUs (AMD EPYC).", "r²SCAN single point with band energies (14 atoms, 144 k-points, bands at 148 k-points): 22 s on 16 vCPUs (AMD EPYC).", "Together these used 21 vCPU-minutes."]}}